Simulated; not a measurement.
{"formula": "TaMoGaC", "space_group": "P-3m1", "property": "Bader charges", "method": {"name": "r²SCAN, with Bader's analysis of the density", "program": "our DFT code", "known_error": "In our tests on over 100 crystals, our DFT code's and VASP's mean charges of an element differed by 0.01 e in the median, and by about 0.3 e at most, in perchlorates, where our DFT code's match a calculation with all the electrons."}, "notes": ["Sites are numbered by element in the order of the structure's list, and are given only where an element's atoms differ by 0.05 e or more.", "A Bader charge is not an oxidation state: in a salt it's usually smaller, and in an alloy it also counts how the atoms share the space.", "Our own script averages the atoms' charges, and gives any maximum of the density on a bond between two like atoms of a non-metal or metalloid to those atoms.", "Electrons between the atoms, as in an electride, count as an atom's unless the density has a maximum there.", "The values leave out spin–orbit coupling."], "structure": {"cell": {"a": 3.097, "c": 13.2}, "sites": [["Ta", "2d", "1/3", "2/3", 0.0933], ["Mo", "2d", "1/3", "2/3", 0.4136], ["Ga", "2d", "1/3", "2/3", 0.7423], ["C", "1a", 0, 0, 0], ["C", "1b", 0, 0, 0.5]], "relaxed_in": "r²SCAN", "starting_structure": "a calculated one from the Open Quantum Materials Database"}, "values": {"mean_charges_e": {"Ta": 1.34, "Mo": 0.86, "Ga": -0.46, "C": -1.74}, "charges_of_unlike_sites_e": {"C1": -2.01, "C2": -1.48}, "mean_basin_volumes_Å3": {"Ta": 13.7, "Mo": 13.8, "Ga": 17.3, "C": 10.1}}, "ground_state": {"method": "r²SCAN", "program": "our DFT code", "energy_above_hull_meV_per_atom": 83, "magnetic_order": "none"}, "run_times": {"this_property": ["Our DFT code, r²SCAN single point with Bader charges (8 atoms, 972 k-points): 25 s on 4 vCPUs (AMD EPYC)."]}}